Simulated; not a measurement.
{"material": "amorphous Hf₇₁Al₂₉ oxynitride with 10% N", "nominal_atomic_percent": {"Al": 10.48, "Hf": 25.66, "N": 6.39, "O": 57.47}, "how_its_cells_were_made": "The learned potential PET-MAD-S 1.6 cooled 6 melts of about 99 atoms (starting temperature 4100 to 4500 K) at 90 to 99 K/ps, with its pressure corrected to DFT's, to 45% of their starting temperature, and then to 300 K in a few ps. VASP, in r²SCAN+rVV10 without spin, then relaxed each glass's atoms and volume at 0 K. Springs kept the hot anions from pairing. So fast a quench leaves more disorder than a real glass has, and the composition may really crystallise or unmix.", "cell": "Number 3 of 6. One cell's values scatter about the glass's.", "atoms_in_the_cell": {"Al": 10, "Hf": 25, "N": 6, "O": 56}, "structure": {"method": "A learned potential's quench, last relaxed in r²SCAN+rVV10 by our DFT code.", "cubic_cell_side_angstrom": 10.362, "positions_angstrom": {"Al": [[6.36, 1.12, 4.15], [2.87, 7.39, 2.67], [9.94, 1.63, 0.54], [6.64, 5.19, 1.71], [1.79, 9.67, 1.06], [4.05, 7.13, 0.0], [6.78, 2.15, 1.22], [2.72, 4.88, 7.93], [8.73, 2.98, 3.23], [4.28, 3.1, 3.05]], "Hf": [[4.68, 10.16, 0.32], [5.07, 0.14, 6.97], [8.15, 6.1, 4.28], [4.91, 5.7, 4.33], [6.12, 6.92, 6.87], [3.0, 7.6, 7.35], [1.63, 1.77, 2.72], [1.32, 4.6, 4.02], [1.94, 4.62, 0.58], [9.87, 6.63, 1.13], [10.3, 6.44, 8.06], [9.02, 9.51, 2.18], [2.46, 1.88, 9.41], [6.23, 8.63, 3.26], [1.06, 10.33, 6.37], [7.96, 1.32, 8.68], [7.1, 7.34, 9.88], [5.33, 4.34, 9.37], [0.04, 3.11, 7.54], [3.06, 2.49, 5.96], [10.21, 9.35, 9.26], [0.4, 7.64, 4.7], [8.35, 9.25, 6.37], [3.5, 9.91, 4.22], [6.92, 3.25, 6.28]], "N": [[9.39, 7.64, 3.11], [9.55, 10.33, 7.63], [3.65, 6.17, 8.83], [1.61, 1.66, 7.5], [6.62, 5.21, 5.55], [5.44, 9.97, 4.85]], "O": [[9.57, 7.48, 6.42], [0.11, 2.99, 3.46], [3.27, 0.4, 6.16], [8.66, 2.42, 6.89], [1.41, 0.93, 4.63], [0.75, 6.01, 9.96], [0.58, 5.22, 2.04], [8.9, 0.17, 10.35], [0.26, 0.51, 1.94], [8.03, 4.57, 2.96], [9.18, 7.55, 9.46], [6.52, 3.74, 0.55], [0.29, 8.57, 0.91], [2.59, 3.62, 2.48], [6.53, 5.81, 8.46], [7.03, 0.37, 7.11], [3.5, 1.61, 3.76], [3.64, 4.09, 4.63], [9.5, 2.44, 9.33], [1.67, 6.03, 7.02], [5.4, 8.43, 9.96], [10.06, 5.6, 4.73], [7.46, 8.58, 1.33], [4.25, 6.47, 6.09], [2.16, 9.02, 2.76], [4.77, 8.59, 7.32], [7.61, 10.23, 3.44], [6.54, 6.57, 3.03], [7.65, 2.35, 4.51], [1.06, 2.67, 0.74], [5.2, 4.54, 2.69], [8.51, 2.12, 1.69], [1.34, 3.66, 5.86], [3.68, 3.49, 10.27], [6.41, 0.99, 10.31], [8.05, 5.96, 0.76], [1.17, 0.32, 9.93], [5.55, 6.07, 0.43], [4.33, 7.64, 3.64], [1.31, 8.55, 8.02], [3.05, 6.32, 1.32], [5.75, 1.99, 2.65], [5.35, 2.09, 5.74], [4.08, 0.73, 8.83], [2.16, 8.65, 5.53], [7.12, 7.82, 5.2], [2.96, 0.83, 1.14], [4.88, 9.71, 2.27], [1.57, 3.89, 8.88], [3.87, 3.63, 7.48], [6.5, 2.94, 8.28], [2.0, 6.5, 3.91], [7.35, 8.2, 7.89], [9.41, 4.86, 7.63], [3.09, 8.71, 0.23], [9.93, 9.53, 5.06]]}}, "density": {"method": "The volume that VASP's r²SCAN+rVV10 gave after the learned potential's quench.", "known_error": "It was 4% from the measured density (root mean square) in 45 oxide glasses and dense films.", "g_per_cm3": 8.53}, "thermal_conductivity": {"method": "Calculated by the harmonic theory of Allen and Feldman, in r²SCAN+rVV10 without spin, by our plane-wave PAW DFT code. That relaxed the cell's atoms again at its volume, to 0.003 eV/Å, and found its force constants by perturbation theory, at 500 eV and Γ. They were interpolated to 4×4×4 wavevectors, with the long-ranged forces of the Born charges. A mode's diffusivity sums its couplings to the others by the heat flux, and we gave that sum's delta function a Gaussian's standard deviation of 1.3 meV, which is four spacings of the lower half of the modes. The modes have Bose–Einstein statistics, and the structure is frozen at every temperature. Anharmonicity, the long free paths of sound waves, any electrons' heat and a film's interfaces are left out.", "known_error": "It usually reads low, and it failed its check on films. For about 55 bulk oxide glasses at room temperature, it gave a median 0.8 of the measured value, and 0.65 to 1.1 for eight in ten. About a quarter of those were measured as diffusivities, which we multiplied by our own heat capacities. For 19 oxide and nitride films the median was 0.8 too, but that range was 0.5 to 1.6, and it predicted the changes between one laboratory's films no better than assuming none. In–Zn and In–Ga–Zn oxides read 0.45 to 0.75, and no oxide of Hf or Zr could be checked. Other temperatures are nearly unchecked, and the cold values can be much lower still, as Si₃N₄'s was at 100 K.", "cautions": ["Some of these results are doubtful; see the notes after them."], "at_300_k_w_per_m_k": 0.893, "along_x_y_and_z_at_300_k_w_per_m_k": [0.893, 0.932, 0.855], "by_temperature_w_per_m_k": {"100 K": 0.389, "150 K": 0.566, "200 K": 0.708, "250 K": 0.815, "300 K": 0.893, "400 K": 0.993, "500 K": 1.05, "600 K": 1.08}, "notes_on_the_results": {"cautions": ["In this cell, the Bragg reflections are near or over our limit for a glass, so there may be some crystalline order."]}}, "dielectric_response": {"method": "Perturbation theory in r²SCAN+rVV10 by our DFT code, on a shifted 2×2×2 mesh, with the ions' part from the harmonic modes at Γ. One soft mode can dominate that part in a cell.", "known_error": "These weren't themselves checked against measurements. In 356 oxide cells both constants were a median 2% above those of a method in VASP, whose static constant erred by about 25% against measured oxides. That one was 1.6 to 1.8 times too high for five of nine films with much La or Zr, and only 0.4 to 0.6 of the four highest measured constants, those of Nb₂O₅, SrTa₂O₆, LaLuO₃ and a bismuth borate.", "electronic_dielectric_constant": 4.46, "static_dielectric_constant": 19.7, "mean_born_charges_e": {"Al": 3.01, "Hf": 4.93, "N": -2.99, "O": -2.42}}, "run_times": ["r²SCAN+rVV10 relaxation, perturbation theory with a field and Allen–Feldman sums in our DFT code (97 atoms): 624 s on 16 vCPUs (AMD EPYC)."]}